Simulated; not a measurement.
{"formula": "Ni5Sb(PO4)6", "space_group": "R3", "property": "band gap and magnetic moments under pressure", "method": {"name": "r²SCAN+U (U = 2.4 eV on Ni), from cells of slightly less and more volume with the shape and atoms relaxed, at 0 K", "program": "dft", "known_error": "In our tests of r²SCAN on nine mostly stiff crystals without moments, the gap's dE/d ln V was on average 1.0 eV from the measured one and its dE/dP 7 meV per GPa, though a soft crystal's error per GPa can be many times that, and those tests say nothing of a magnet's slopes."}, "notes": ["The slopes leave out spin–orbit coupling, which can change them.", "The remaining notes are on the crystal's structure and ground state.", "In our tests on oxides of divalent Mn or Ni, the gap in r²SCAN with a U was mostly too narrow, by up to 1.8 eV.", "r²SCAN+U can choose the wrong magnetic order, or give one to a crystal that really has none."], "caution": "Some of these results are doubtful; see the notes after them.", "values": {"gap_slope_with_pressure_meV_per_GPa": null, "gap_slope_with_log_volume_eV": null, "least_direct_gap_slope_with_log_volume_eV": null, "log_moment_slope_with_log_volume": 0.24, "hydrostatic_bulk_modulus_GPa": 106}, "structure": {"cell": {"a": 8.526, "c": 20.448}, "sites": [["Ni", "3a", 0, 0, 0], ["Ni", "3a", 0, 0, 0.1352], ["Ni", "3a", 0, 0, 0.3568], ["Ni", "3a", 0, 0, 0.4964], ["Ni", "3a", 0, 0, 0.6374], ["Sb", "3a", 0, 0, 0.8542], ["P", "9b", 0.0069, 0.7067, 0.2442], ["P", "9b", 0.0373, 0.3659, 0.4115], ["O", "9b", 0.0054, 0.8297, 0.5696], ["O", "9b", 0.0255, 0.8427, 0.921], ["O", "9b", 0.0173, 0.8097, 0.3062], ["O", "9b", 0.1354, 0.4701, 0.4752], ["O", "9b", 0.1388, 0.6716, 0.8511], ["O", "9b", 0.1655, 0.4482, 0.3535], ["O", "9b", 0.1614, 0.4876, 0.091], ["O", "9b", 0.1779, 0.4673, 0.733]], "relaxed_in": "r²SCAN+U (U = 2.4 eV on Ni)", "starting_structure": "a calculated one from the Alexandria database"}, "ground_state": {"method": "r²SCAN+U", "program": "dft", "energy_above_hull_meV_per_atom": 115, "band_gap_eV": 0.33, "band_gap_with_spin_orbit_eV": 0.32, "magnetic_order": "antiferromagnetic", "kind_of_order_is_decided_in_this_method": false}, "notes_on_the_results": {"notes": ["With 1% less and more volume (steps of 0.01 in ln V), and the shape and atoms relaxed, in the same magnetic order, the pressure changes by +1.05 and −1.06 GPa, which is a bulk modulus of 106 GPa. Each 1% of volume changes a by 0.35% and c by 0.30%.", "The r²SCAN+U gap changes by +2 meV when squeezed and by +6 meV when stretched. Those make no single slope. The squeezed side alone gives a dE/d ln V of −0.17 eV and the stretched side 0.59, and neither counts as a result.", "The least direct gap changes by +2 meV when squeezed and by +6 meV when stretched. Those make no single slope. The squeezed side alone gives a dE/d ln V of −0.19 eV and the stretched side 0.62, and neither counts as a result.", "The integral of the spin density's size, which is 0.34 μB per atom, changes by −0.20% when squeezed and by +0.28% when stretched, so d ln m/d ln V is 0.24.", "The remaining notes are on the crystal's structure and ground state.", "The magnetic order is undecided, since the lowest states are too close to rank with confidence.", "The ground state's band edges weren't searched for again with spin–orbit coupling, so its gap with that may be too wide."]}, "run_times": {"this_property": ["r²SCAN+U relaxation in a fixed cell, 7 runs (72 atoms, 49 k-points, spin-polarised): from 51 s (2 steps) to 2.8 min (8 steps) on 16 vCPUs (AMD EPYC), summing to 15 min.", "r²SCAN+U single point with band energies, 3 runs (72 atoms, 49 k-points, spin-polarised): from 75 s (bands at 30 k-points) to 1.8 min (bands at 29 k-points) on 16 vCPUs (AMD EPYC), summing to 4.7 min.", "Together these used 5.2 vCPU-hours."]}}